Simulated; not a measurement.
{"formula": "Sr2EuSbBr3", "space_group": "P4/mmm", "property": "relaxed structure and formation energy", "method": {"name": "r²SCAN+rVV10", "program": "dft"}, "notes": ["A learned potential took the relaxation's first steps, and DFT finished it. No distortion of lower symmetry was looked for, except any that an order of spins or orbitals brings, so the crystal may be unstable against one.", "The values with spin–orbit coupling rest on a further run, with no atom moved and the spins started along c. All the others leave it out.", "The hull is built from a list of measured and predicted phases of these elements, in the same method. Most of those were relaxed by a learned potential and then loosely by DFT, which in a few left the potential's cell as it was.", "A label such as Br1 counts that element's sites, in the structure's order.", "Our list of phases has no other structure of this formula, so none was compared.", "r²SCAN can make the volume of a compound of divalent Eu 5% too small.", "Its gap is called direct or indirect in the zone of the magnetic cell, which is twice as large as the crystal's primitive cell and folds its bands. r²SCAN puts europium's filled 4f states too high, so the real gap may be much wider than r²SCAN's.", "With spin–orbit coupling a gap in r²SCAN+rVV10 is usually too narrow, so it needn't be nearer the real one than the gap without.", "r²SCAN+rVV10 can choose the wrong magnetic order, or give one to a crystal that really has none."], "structure": {"cell": {"a": 6.363, "c": 6.333}, "sites": [["Sr", "2e", 0, 0.5, 0.5], ["Eu", "1a", 0, 0, 0], ["Sb", "1b", 0, 0, 0.5], ["Br", "1d", 0.5, 0.5, 0.5], ["Br", "2f", 0, 0.5, 0]], "relaxed_in": "r²SCAN+rVV10", "before_relaxation": {"source": "a calculated one from the Open Quantum Materials Database", "space_group": "P4/mmm", "cell": {"a": 6.389, "c": 6.374}, "sites": [["Sr", "2e", 0, 0.5, 0.5], ["Eu", "1a", 0, 0, 0], ["Sb", "1b", 0, 0, 0.5], ["Br", "1d", 0.5, 0.5, 0.5], ["Br", "2f", 0, 0.5, 0]]}}, "values": {"formation_energy_eV_per_atom": -1.987, "energy_above_hull_meV_per_atom": 42, "cohesive_energy_eV_per_atom": 3.92, "band_gap_eV": 0.61, "gap_is_direct": true, "least_direct_gap_eV": 0.61, "density_g_per_cm3": 4.46, "volume_Å3_per_atom": 36.63, "magnetic_order": "antiferromagnetic", "kind_of_order_is_decided_in_this_method": true, "net_moment_μB_per_formula_unit": 0.0, "formation_energy_with_spin_orbit_eV_per_atom": -1.983, "band_gap_with_spin_orbit_eV": 0.38, "dimensions_of_bonding": 3, "is_polar": false, "nearest_neighbours_Å": {"Eu–Sb": 3.17, "Sr–Br": 3.17}, "neighbours": {"Sr": "4 Br (2 at 3.17 and 2 at 3.18 Å) and 2 Sb at 3.18 Å", "Eu": "2 Sb at 3.17 Å and 4 Br at 3.18 Å", "Sb": "2 Eu at 3.17 Å and 4 Sr at 3.18 Å", "Br1": "4 Sr at 3.18 Å", "Br2": "2 Sr at 3.17 Å and 2 Eu at 3.18 Å"}, "lowest_mixture_of_other_formulas": [{"formula": "SrBr2", "space_group": "P4/n", "share_of_atoms": 0.571, "formation_energy_eV_per_atom": -2.424, "structure_is_from": "the Materials Project"}, {"formula": "Eu5Sb3Br", "space_group": "P6_3/mcm", "share_of_atoms": 0.257, "formation_energy_eV_per_atom": -1.491, "structure_is_by_analogy": true}, {"formula": "Sr5Sb3Br", "space_group": "P6_3/mcm", "share_of_atoms": 0.171, "formation_energy_eV_per_atom": -1.519, "structure_is_by_analogy": true}], "energy_above_that_mixture_meV_per_atom": 42}, "notes_on_the_results": {"notes": ["Through its 4 Br, Sr shares corners with 8 Sr (Sr–Br–Sr 90 to 180°) and 4 Eu. Through its 4 Br, Eu shares corners with 8 Sr and 4 Eu (Eu–Br–Eu 180°). That count leaves out Sb.", "The formation energy is relative to fcc Sr (ferromagnetic in r²SCAN+rVV10, unlike the real metal; the moments lower that metal by about 8 meV per Sr atom), distorted bcc Eu (antiferromagnetic in r²SCAN+rVV10), rhombohedral Sb and solid Br₂."], "on_the_method": {"known_error": "On compounds with a large volume per atom in our tests, it missed measured formation enthalpies by 0.06 eV per atom and volumes by 1.7% on average. Its competing phases and elements may have used any of our builds. Put on one zero, their energies agreed within 0.13 meV per atom in nine of ten, but about one magnetic run in fifty ended in another state."}}, "run_times": {"relaxation_and_ground_state": ["The learned potential PET-OMat, first guess at the structure, which DFT may not use (7 atoms): 8 s on 4 vCPUs (AMD EPYC).", "r²SCAN+rVV10 single point, 8 runs (spin-polarised): from 17 s (7 atoms, 36 k-points) to 40 s (7 atoms, 256 k-points) on 4 vCPUs (Intel Xeon), summing to 3.2 min.", "r²SCAN+rVV10 single point, 4 runs (14 atoms, spin-polarised, light settings): from 11 s (4×4×4 k-mesh) to 13 s (75 k-points) on 16 vCPUs (Intel Xeon), summing to 47 s.", "r²SCAN+rVV10 relaxation, 4 runs (spin-polarised): from 11 s (7 atoms, 144 k-points, 2 steps) to 15 s (14 atoms, 72 k-points, 2 steps) on 16 vCPUs (Intel Xeon), summing to 52 s.", "r²SCAN+rVV10 single point with band energies, 3 runs (14 atoms, spin-polarised): from 15 s (72 k-points, bands at 3 k-points) to 42 s (72 k-points, bands at 45 k-points) on 16 vCPUs (Intel Xeon), summing to 73 s.", "r²SCAN+rVV10+SOC single point with band energies, 2 runs (14 atoms, 32 k-points): 39 s (with a search for the band edges over many further k-points) and 63 s (bands at 9 k-points) on 16 vCPUs (Intel Xeon).", "Together these used 86 vCPU-minutes."]}}